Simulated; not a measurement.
{"formula": "K3MnCrO8", "space_group": "R3m", "property": "lattice thermal conductivity", "of": {"temperature_K": 300}, "method": {"name": "the phonons' Boltzmann equation with three-phonon, four-phonon and isotope scattering, and wave-like tunnelling between branches, on forces from r²SCAN", "program": "The DFT code, phono3py 4.13 and FourPhonon 1.3, with our own scripts for the force constants", "known_error": "In our tests near 300 K, some in PBEsol, crystals that were too anharmonic for this method or had imaginary modes came out at 0.3 to 4 times the measured value."}, "notes": ["The crystal is taken as perfectly ordered, and any mixing of its elements on one kind of site, as in a solid solution, would usually lower the conductivity, and greatly if their masses differ widely.", "An element's sites are numbered in the order in which the structure lists them.", "Wavevectors q are in the reciprocal axes of the conventional cell."], "caution": "Some of these results are doubtful; see the notes after them.", "values": {"conductivity_W_per_m_K": null}, "structure": {"cell": {"a": 5.755, "c": 21.16}, "sites": [["K", "3a", 0, 0, 0], ["K", "3a", 0, 0, 0.1935], ["K", "3a", 0, 0, 0.4054], ["Mn", "3a", 0, 0, 0.6066], ["Cr", "3a", 0, 0, 0.7921], ["O", "3a", 0, 0, 0.5316], ["O", "3a", 0, 0, 0.8696], ["O", "9b", 0.1547, 0.8453, 0.7653], ["O", "9b", 0.1821, 0.8179, 0.2984]], "relaxed_in": "r²SCAN", "starting_structure": "a calculated one from the Materials Project"}, "ground_state": {"method": "r²SCAN", "program": "dft", "energy_above_hull_meV_per_atom": 8, "magnetic_order": "none"}, "notes_on_the_results": {"notes": ["The conductivity isn't settled, since the calculation gives its phonons a mean width of 25.2% of their frequencies, counting none as over 100%, which is too wide for the method, whose limit is 8%. That width may be the method's error, since the crystal has stiff bonds, with phonons up to 1024 cm⁻¹, and where such bonds swing, as in a molecular ion, this method can overstate four-phonon scattering. Without four-phonon scattering, whose calculated rates are unsure once they are so high, the mean width would be 4.9%. The fitted force constants give no imaginary phonon.", "The solution itself came to 0.51 W/(m K), as a mean over directions. That and the figures below may be far off, and count as no values. In our tests, crystals that were too anharmonic mostly came out at 0.4 to 0.9 times their measured conductivities, but CuI at 4 times. The force constants were fitted to the forces in 108 randomly displaced supercells, with Born charges found by perturbation theory with r²SCAN.", "By direction, the solution came to 0.51 W/(m K) in the plane of a and b, and 0.50 along c.", "The heat capacity is 2.03 MJ/(m³ K). In displacements as large as classical thermal motion's, the cubic forces are 16% of the harmonic ones. The strongest bonds set that figure, which says little of a loosely held atom. Over all the modes, most of which carry little heat, the phonons' widths are on average 25.2% of their frequencies, and would be 4.9% without four-phonon scattering. Four-phonon collisions make 61% of the scattering of those that carry the heat.", "Half of the heat is carried by phonons below 41 cm⁻¹, and nine tenths below 150, in a spectrum that reaches 1024 and whose widest gap runs from 425 to 902. Half is carried by free paths of over 1.1 nm, in modes that hold 0.84% of the heat capacity. Half is carried by phonons that are faster than 2.0 km/s, and half by those that live longer than 0.72 ps. These medians follow whichever modes still carry the heat, so more scattering can raise them.", "By frequency, in steps of 50 cm⁻¹ from zero, the shares of the heat are 57, 25, 8, 4, 0, 0, 0 and 2%, with 4% above 400. By branch, counted from the lowest at each wavevector, the first 6 carry 27, 24, 11, 2, 5 and 3%, and the other 33 together 27%.", "These are the 8 modes with the largest shares of the heat on this mesh of 729 wavevectors, each with its number of equivalent wavevectors, its frequency, speed and lifetime, and their joint share: branch 3 at q = (1/9, 0, 0), ×6, 30 cm⁻¹, 3.8 km/s, 1.6 ps, 6.8%; branch 1 at q = (0, 0, 1/3), ×2, 12 cm⁻¹, 2.3 km/s, 12 ps, 4.4%; branch 2 at q = (0, 0, 1/3), ×2, 12 cm⁻¹, 2.3 km/s, 12 ps, 4.4%; branch 1 at q = (1/9, 0, 0), ×6, 15 cm⁻¹, 2.0 km/s, 3.8 ps, 4.4%; branch 1 at q = (1/9, 0, 1/3), ×6, 20 cm⁻¹, 2.2 km/s, 3.5 ps, 3.9%; branch 1 at q = (1/9, 1/9, 1/3), ×12, 30 cm⁻¹, 2.1 km/s, 1.9 ps, 3.1%; branch 1 at q = (0, 1/9, 1/3), ×6, 19 cm⁻¹, 1.9 km/s, 2.7 ps, 2.5%; branch 1 at q = (1/9, 1/9, 0), ×6, 27 cm⁻¹, 2.1 km/s, 2.2 ps, 2.1%. The modes nearest Γ also stand for the longer waves that the mesh misses, so their shares, and those of the lowest frequencies, depend on the mesh. The four-phonon rates are sampled at random, so the lifetime and share of a mode that is scattered mostly that way can be far off.", "It would be 83% higher without four-phonon scattering, the same with one isotope of each element, and the same by relaxation times. Tunnelling between modes gives 78% of it, or 0.39 W/(m K), which is left out of the shares of the heat above. Our own correction for the longest sound waves, which phono3py's mesh samples poorly, gives 3% of the conductivity. In grains of 100 nm, whose walls scatter every phonon, it is 0.50 W/(m K), or 98% as much. That includes 0.39 W/(m K) of tunnelling, which was calculated again with the walls' scattering added to the modes' widths. Of the heat in those grains, tunnelling aside, half is carried below 42 cm⁻¹ and nine tenths below 152, and the lowest three branches carry 60%. Tunnelling isn't calculated again for the mean values without four-phonon scattering and with one isotope of each element, but is held at 0.39 W/(m K).", "By the fitted force constants, the lowest optical mode at Γ is 48 cm⁻¹, moving the atoms mostly perpendicular to c, with 49% of its kinetic energy on K (47% on K2) and 48% on O (14% on O2 and 14% on O3); and the lowest mode of the waves that double the cell, at q = (0, 1/2, 1), is 40 cm⁻¹, moving the atoms mostly perpendicular to c, with 54% of its kinetic energy on K (53% on K2) and 39% on O (18% on O3 and 11% on O2). Under 40 cm⁻¹ the fit can be off by tens of cm⁻¹, and can hide a weak instability. A mode can be low because its atoms are heavy, so these shares needn't show which atom is held most loosely.", "At 300 K its phonons are strongly damped. Heat then also shifts their frequencies, which is left out, and can change the value by a third or more. The widths and the four-phonon share may be too high, and the conductivity too low, since the crystal has stiff bonds, with phonons up to 1024 cm⁻¹, and where such bonds swing, as in a molecular ion, this method can overstate four-phonon scattering.", "A separate calculation of its harmonic spectrum, by frozen waves, found no imaginary mode at its own wavevectors.", "The remaining notes are on the crystal's structure and ground state.", "At its size, the gap in r²SCAN is typically 20 to 40% too narrow, by our tests, and can be under half the real one."]}, "run_times": {"this_property": ["Drawing of randomly displaced supercells: 1 s on 4 vCPUs (Intel Xeon).", "r²SCAN single point, 110 runs: from 8 s (39 atoms, 12 k-points) to 41 s (65 atoms, 18 k-points) on 16 vCPUs, summing to 26 min.", "r²SCAN single point, 2 runs (39 atoms, 9 k-points): 21 s each on 4 vCPUs (AMD EPYC).", "r²SCAN DFPT permittivity and Born charges with their ground state (13 atoms, 128 k-points, further k-points of its own for the field's response): 23 s on 16 vCPUs (AMD EPYC).", "phono3py and FourPhonon, phonon Boltzmann transport with three-phonon scattering and randomly sampled four-phonon processes, after a fit of force constants to given forces (13 atoms, 729 three-phonon q-points): 4.7 min on 16 vCPUs (AMD EPYC).", "Together these used 8.2 vCPU-hours."]}}